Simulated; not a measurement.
{"formula": "SiSe", "space_group": "Cmc2_1", "property": "second-order optical susceptibility", "method": {"name": "r²SCAN perturbation theory to third order, for the electrons at low frequency with the ions held, on the structure from r²SCAN+rVV10", "program": "The DFT code, with our own scripts for the figures over directions", "known_error": "In our tests on CdTe, ZnGeP₂, GaAs and ZnO, whose gaps in r²SCAN are under 1.5 eV, the largest entries were 1.2, 1.2, 1.35 and 3.2 times those measured with infrared light (ZnO's by Zu et al., arXiv:2304.14532), and a smaller entry was far rougher."}, "notes": ["The response has local fields but no excitons, and keeps r²SCAN's own gap, which is about 0.6 eV on its k-mesh, though a mesh can miss the band edges.", "d is half of χ⁽²⁾, in Voigt's notation with x, y and z along a, b and c. Symmetry, and Kleinman's at low frequency, gives the entries that aren't listed, and all change sign in the inverted crystal.", "A powder's d is Kurtz and Perry's root mean square over orientations, which ignores phase matching. The largest d is a size, without its sign."], "caution": "The crystal's structure or ground state is in some doubt; see the notes after the results.", "structure": {"cell": {"a": 3.506, "b": 14.032, "c": 3.967}, "sites": [["Si", "4a", 0, 0.0457, 0], ["Se", "4a", 0, 0.3493, 0.4433]], "relaxed_in": "r²SCAN+rVV10", "starting_structure": "a calculated one from the Alexandria database"}, "values": {"powder_d_pm_per_V": 582, "largest_d_with_pump_and_harmonic_polarised_alike_pm_per_V": 1350, "light_polarised_for_that_d": "along c", "d_pm_per_V": {"d33": -1350, "d31": -41.8, "d32": -10.6}, "refractive_indices_for_light_polarised": {"along a": 2.884, "along b": 2.423, "along c": 2.957}, "miller_ratio_pm_per_V": 1.984}, "ground_state": {"method": "r²SCAN+rVV10", "program": "dft", "energy_above_hull_meV_per_atom": 47, "magnetic_order": "none"}, "notes_on_the_results": {"notes": ["Miller's ratio is the powder's d over the cube of the mean linear susceptibility. The run bounds its own numerical error at 2.94 pm/V in an entry of d.", "The remaining notes are on the crystal's structure and ground state.", "At its size, the gap in r²SCAN+rVV10 is typically 20 to 40% too narrow, by our tests, and can be under half the real one."]}, "run_times": {"this_property": ["r²SCAN DFPT Raman tensors and χ⁽²⁾ with their ground state (4 atoms, 100 k-points, 800-point k-mesh for the density and further k-points of its own for the field's response): 73 s on 16 vCPUs (AMD EPYC)."]}}